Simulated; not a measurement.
{"formula": "Ba2SrCrN4", "space_group": "Pmmn", "property": "effective masses", "method": {"name": "r²SCAN without spin–orbit coupling or phonons, as the bare bands' conductivity masses, averaged over each edge's carriers at 300 K", "program": "The DFT code and BoltzTraP2 26.3.1", "known_error": "We have no test on the edges of a gap that may lie between d levels, whose masses depend strongly on the functional."}, "notes": ["A carrier's mass is the harmonic mean over directions.", "The distance to the next band is the least at one k-point, among the states within 0.1 eV of the edge.", "Coordinates of k are in the reciprocal axes of the conventional cell.", "The remaining notes are on the crystal's structure and ground state.", "The gap in r²SCAN is typically 20 to 30% too narrow, by our tests."], "structure": {"origin_choice": 2, "cell": {"a": 5.898, "b": 8.102, "c": 6.144}, "sites": [["Ba", "4e", 0.25, 0.0074, 0.2151], ["Sr", "2a", 0.25, 0.25, 0.7191], ["Cr", "2b", 0.25, 0.75, 0.8018], ["N", "4e", 0.25, 0.5684, 0.653], ["N", "4f", 0.5152, 0.25, 0.0228]], "relaxed_in": "r²SCAN", "starting_structure": "a calculated one from the Alexandria database"}, "values": {"electron_mass_mₑ": 0.87, "electron_masses_by_direction_mₑ": {"along a": 0.48, "along b": 1.2, "along c": 1.9}, "electron_density_of_states_mass_mₑ": 1.0, "effective_density_of_conduction_states_at_300_K_per_cm3": 2.6e+19, "conduction_bottom_at": "Γ", "distance_to_the_next_conduction_band_eV": 0.51, "hole_mass_mₑ": 1.5, "hole_masses_by_direction_mₑ": {"along b": 0.6, "along c": 4.6, "along a": 6.7}, "hole_density_of_states_mass_mₑ": 3.7, "effective_density_of_valence_states_at_300_K_per_cm3": 1.8e+20, "valence_top_at": "near k = (0, 0, 0.3)", "distance_to_the_next_valence_band_eV": 0.11}, "ground_state": {"method": "r²SCAN", "program": "dft", "energy_above_hull_meV_per_atom": 91, "magnetic_order": "none"}, "run_times": {"this_property": ["r²SCAN single point with band energies, 5 runs (16 atoms, 36 k-points): from 8 s (bands at 45 k-points) to 20 s (bands at 320 k-points) on 16 vCPUs, summing to 71 s.", "r²SCAN single point with band energies, 2 runs (16 atoms, 36 k-points): 8 s (bands at 1 k-point) and 10 s (bands at 12 k-points) on 4 vCPUs (AMD EPYC).", "BoltzTraP2, band interpolation and Boltzmann transport (16 atoms, 5 bands, 523 irreducible k-points): 18 s on 4 vCPUs (AMD EPYC).", "Together these used 21 vCPU-minutes."]}}